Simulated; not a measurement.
{"formula": "ScMgIrZn", "space_group": "F-43m", "property": "plasma frequency and Fermi velocity", "method": {"name": "r²SCAN", "program": "The DFT code and BoltzTraP2 26.3.1", "known_error": "In our tests on 28 metals, its plasma frequencies missed the measured ones by 13% in the median and were mostly too high, most of all in the magnets Fe and FeSn, at 1.7 and 2.6 times the measured."}, "notes": ["BoltzTraP2 interpolated the bands from 120 irreducible k-points. The sums over the Fermi surface are at 300 K, without spin–orbit coupling. The plasma frequency is Drude's, unscreened. All electrons are taken to have one mean free path λ, which isn't calculated. Correlations that make electrons heavier are left out."], "structure": {"cell": {"a": 6.407}, "sites": [["Sc", "4a", 0, 0, 0], ["Mg", "4b", 0.5, 0.5, 0.5], ["Ir", "4c", 0.25, 0.25, 0.25], ["Zn", "4d", 0.75, 0.75, 0.75]], "relaxed_in": "r²SCAN", "starting_structure": "a calculated one from the Alexandria database"}, "values": {"plasma_frequency_eV": 5.87, "rms_fermi_velocity_1e5_m_per_s": 6.43, "resistivity_times_mean_free_path_1e-16_ohm_m2": 9.39}, "ground_state": {"method": "r²SCAN", "program": "dft", "energy_above_hull_meV_per_atom": 82, "magnetic_order": "none"}, "notes_on_the_results": {"notes": ["On their own k-mesh, these sums have 0.52 states per eV and atom at the Fermi level."]}, "run_times": {"this_property": ["r²SCAN single point with band energies, 3 runs (4 atoms, 9×9×9 k-mesh): from 6 s (bands at 47 k-points) to 17 s (bands at 320 k-points) on 4 vCPUs, summing to 35 s.", "BoltzTraP2, band interpolation and Boltzmann transport, 2 runs (4 atoms, 3 bands): 8 s (47 irreducible k-points) and 8 s (120 irreducible k-points) on 4 vCPUs (AMD EPYC).", "Together these used 3.4 vCPU-minutes."]}}